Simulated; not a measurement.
{"formula": "CdInPS", "space_group": "R3m", "property": "point defect", "of": {"defect": "S vacancy"}, "method": {"name": "DD-RSH-CAM supercell at one k-point, with the atoms held where r²SCAN+rVV10 left them after a search in PBEsol, and corrected for its size", "program": "VASP 6.6.1, with our DFT code for the band gap and the permittivities, and pydefect 0.10.1 for the correction", "known_error": "Seven anion vacancies' levels were 0.2 eV from measured ones on average."}, "notes": ["Charges from +2 to −2 were calculated, in a supercell of 48 atoms whose images lie 11.0 Å apart. There, at one mean-value k-point, away from Γ, VASP relaxed 13 defect structures with PBEsol, and then, with r²SCAN+rVV10, the best at each charge that the defect held. A relaxation stops, often at its first step in the second functional, once it is predicted to gain under 4 meV more in the first or 8 meV in the second, and that gain is counted. One that runs out of steps may have up to 50 meV left. The size correction (after Kumagai and Oba) uses a static permittivity of 10.6 to 10.8 by axis.", "The remaining notes are on the crystal's structure and ground state.", "The gap in r²SCAN+rVV10 is typically 20 to 30% too narrow, by our tests."], "values": {"host_band_gap_eV": 1.78, "stable_charges": [2, 0], "transition_levels": [{"charges": "+2/0", "above_valence_band_eV": 0.85, "below_conduction_band_eV": 0.94}]}, "structure": {"cell": {"a": 4.148, "c": 20.371}, "sites": [["Cd", "3a", 0, 0, 0], ["In", "3a", 0, 0, 0.4966], ["P", "3a", 0, 0, 0.1242], ["S", "3a", 0, 0, 0.6208]], "relaxed_in": "r²SCAN+rVV10", "starting_structure": "a calculated one, made by putting other elements into a structure from the Materials Project or the Crystallography Open Database and relaxing it with the learned potential PET-OMat"}, "ground_state": {"method": "r²SCAN+rVV10", "program": "our DFT code", "energy_above_hull_meV_per_atom": 12, "magnetic_order": "none"}, "notes_on_the_results": {"notes": ["VASP then ran DD-RSH-CAM on six of the defect's structures and on the perfect cell, with the atoms held. Those are the states that were stable in r²SCAN or might become so, and the hybrid hasn't tested any other charge. The valence-band top is the perfect cell's highest level, moved by r²SCAN's step from its k-point to the true top, and the gap of 1.8 eV is DD-RSH-CAM's by our DFT code. DD-RSH-CAM's share of exact exchange falls from 100% at short range to 14% at long range, which is the inverse of the crystal's electronic permittivity, and is half way between at 0.4 Å.", "As the Fermi level rises through the gap, the defect's charge goes from +2 to 0. (+2/0) lies 0.85 eV above the valence-band top and 0.94 eV below the conduction-band bottom. It takes more than one electron at once (negative U), and there the charge +1 lies 0.30 eV higher. No negative state was found to be stable in the gap (though the crossing (0/−1) lies only 0.36 eV inside the conduction band).", "Counting from the valence-band top, the study from r²SCAN+rVV10's energies, in HSE06's gap of 1.6 eV, has (+2/0) at 0.55 eV. That puts (+2/0) 1.02 eV below HSE06's conduction-band bottom.", "At a charge of +2, its nearest In (at first 2.53 Å away) moves about 0.45 Å outwards, and its 3 nearest Cd (at first 2.57 Å away) move about 0.5 Å outwards. At a charge of 0, its nearest In (at first 2.53 Å away) moves about 0.6 Å inwards, and its 3 nearest Cd (at first 2.57 Å away) move by up to 0.4 Å outwards and 0.5 Å inwards."]}, "run_times": {"this_property": ["Our DFT code, r²SCAN DFPT permittivity and Born charges with their ground state (4 atoms, 256 k-points, 864-point k-mesh for the density and further k-points of its own for the field's response): 66 s on 4 vCPUs (AMD EPYC).", "Our DFT code, RPA@r²SCAN dielectric matrix at one q-point with its ground state (4 atoms, 4 k-points, 908 empty bands, 150 eV screening cutoff): 6 s on 16 vCPUs (AMD EPYC).", "Our DFT code, DD-RSH-CAM single point (4 atoms, 196 k-points): 31 s on 16 vCPUs (AMD EPYC).", "Our DFT code, r²SCAN single point, 2 runs (4 atoms): 5 s (108 k-points) and 9 s (392 k-points) on 4 vCPUs (AMD EPYC).", "Our DFT code, r²SCAN single point with band energies, 2 runs (4 atoms, 108 k-points): 5 s (bands at 3 k-points) and 8 s (bands at 68 k-points) on 4 vCPUs (AMD EPYC).", "Our DFT code, HSE06 single point (4 atoms, 196 k-points): 12 s on 16 vCPUs (AMD EPYC).", "Our DFT code, r²SCAN single point with band energies (4 atoms, 196 k-points, bands at 4 k-points): 5 s on 4 vCPUs (AMD EPYC 9R45).", "Our DFT code, r²SCAN DFPT Γ-point phonons, permittivity and Born charges with their ground state (4 atoms, 256 k-points, 864-point k-mesh for the density and further k-points of its own for the field's response): 62 s on 4 vCPUs (Intel Xeon 6975P-C).", "pydefect, finite-size charge corrections, 25 runs: 2 to 4 s each on 4 vCPUs, summing to 60 s.", "Its runs, timed or not, include those on the perfect crystal, and the semilocal search for the defect's structures."]}}